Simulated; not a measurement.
{"formula": "Rh2(SO4)3", "space_group": "R-3", "property": "band gap", "method": {"name": "HSE06, without phonons or spin–orbit coupling, but for the values that name the coupling", "program": "dft"}, "notes": ["If this gap lies between the filled and the empty d levels of Rh, excitations within that shell can absorb light far below it.", "HSE06's band edges were sought on its k-mesh, at points where the ground state's bands lie at or near their edges, and where its own levels pointed to a narrower gap. So a place that symmetry doesn't fix is usually taken from those bands, and is only rough.", "Coordinates of k are in the reciprocal axes of the conventional cell."], "structure": {"cell": {"a": 8.128, "c": 22.187}, "sites": [["Rh", "6c", 0, 0, 0.1432], ["Rh", "6c", 0, 0, 0.346], ["S", "18f", 0.0021, 0.2933, 0.7495], ["O", "18f", 0.0021, 0.7873, 0.1909], ["O", "18f", 0.0529, 0.2163, 0.0869], ["O", "18f", 0.0976, 0.2357, 0.3999], ["O", "18f", 0.0963, 0.5279, 0.3701]], "relaxed_in": "r²SCAN", "starting_structure": "a calculated one from the Materials Cloud three-dimensional crystals database, as copied in the data set Massive Atomic Diversity"}, "values": {"band_gap_eV": 3.62, "gap_type": "indirect", "valence_top_at": "near k = (0.53, −0.05, 0.07)", "conduction_bottom_at": "Γ", "least_direct_gap_eV": 3.66, "least_direct_gap_at": "near k = (0, 0.37, 0.57)", "band_gap_with_spin_orbit_eV": 3.62}, "ground_state": {"method": "r²SCAN", "program": "dft", "energy_above_hull_meV_per_atom": 0, "band_gap_eV": 1.98, "magnetic_order": "none"}, "notes_on_the_results": {"notes": ["Spin–orbit coupling doesn't change the gap in r²SCAN on this structure, and so is taken not to change HSE06's."], "on_the_method": {"known_error": "In our tests on 13 compounds of Ru, Rh or Os without moments, to which it gave under 2.3 eV, HSE06's gap was always wider than the measured one, by 0.35 eV on average."}}, "run_times": {"this_property": ["HSE06 single point with band energies (34 atoms, 25 k-points, bands at 2 k-points): 38 s on 16 vCPUs (AMD EPYC).", "r²SCAN+SOC single point with band energies (34 atoms, 25 k-points, with a search for the band edges over many further k-points): 25 s on 16 vCPUs (AMD EPYC).", "Together these used 17 vCPU-minutes.", "Of these, the runs added for a study of the band edges with spin–orbit coupling (methods run: r²SCAN+SOC) used 6.7 vCPU-minutes.", "A calculation may also rest on runs that weren't added for it."]}}